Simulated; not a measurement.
{"formula": "Cu6Zn3Sn3Se4S8", "space_group": "Cm", "property": "orbital make-up of the electronic states", "method": {"name": "r²SCAN, with Löwdin's projections of the states", "program": "our DFT code", "known_error": "In our tests on 61 crystals, our DFT code and VASP agreed within 0.05 eV on a centre and 1 point on a share nine times in ten, but another choice of orbitals often changes a share by 10 to 60% of itself, and typically moves a centre by 0.1 eV, or by 0.3 for an early metal's d and 0.7 for a metal's p."}, "notes": ["Our DFT code projects the states on free atoms' orbitals, made orthogonal by Löwdin's method, and our own script averages over energy, so counts and shares are approximate.", "A shell's centre is the mean energy of the middle 80% of its filled states, over all its element's atoms, and its marks are the means around their 10% and 90% points. Its count includes its share of the bonds, so a formally empty shell has one too.", "In our tests against measurement (in arXiv:1505.05245 and arXiv:2007.11150), r²SCAN put the d states of Zn and Cd 1.6 to 3.2 eV too high.", "Energies are from the valence-band top, and states are counted down to −12 eV, or −17 for Zn 3d, Sn 5s, Sn 5p, Se 4p and S 3p. A shell may have gaps between its marks, so its centre is a mean and needn't be a level. Weight in a distant band can pull a mark far out, and the centre too.", "The shares of the highest filled and the lowest empty state are means over any states that are degenerate with them. Those within 0.3 eV can differ, since a flatter band nearby can outweigh that state.", "The rest of the states lies in shells that aren't named, such as most elements' outer s, or in no orbital, as between the atoms. At the lowest empty state it is so large that the named shells are a poor description. Most metals' empty p shells aren't projected on, so their neighbours' counts and shares take in part of that weight.", "These states are calculated without spin–orbit coupling, which would split Se 4p and Sn 5p, and could mix or swap the make-up of the band edges.", "The remaining notes are on the crystal's structure and ground state.", "The ground state's band edges weren't searched for again with spin–orbit coupling, so its gap with that may be too wide. The ground state's two gaps alone don't show whether spin–orbit coupling has inverted the bands.", "r²SCAN puts Cu's and Ag's filled d levels too high, so such a compound's gap is typically 0.6 to 1.1 eV too narrow, and can close."], "values": {"filled_shells": {"Cu 3d": {"electrons_per_atom": 9.8, "centre_eV": -1.94, "lower_mark_eV": -3.9, "upper_mark_eV": -0.8}, "Zn 3d": {"electrons_per_atom": 10.0, "centre_eV": -7.46, "lower_mark_eV": -7.7, "upper_mark_eV": -6.8}, "Sn 5s": {"electrons_per_atom": 1.3, "centre_eV": -9.03, "lower_mark_eV": -14.7, "upper_mark_eV": -4.5}, "Sn 5p": {"electrons_per_atom": 2.0, "centre_eV": null, "lower_mark_eV": null, "upper_mark_eV": -2.2}, "Se 4p": {"electrons_per_atom": 4.8, "centre_eV": -3.71, "lower_mark_eV": -6.3, "upper_mark_eV": -0.9}, "S 3p": {"electrons_per_atom": 4.9, "centre_eV": -4.27, "lower_mark_eV": -6.7, "upper_mark_eV": -1.3}}, "shares_within_0.3_eV_of_the_valence_band_top_percent": {"Cu 3d": 47, "S 3p": 26, "Se 4p": 23, "Zn 3d": 1, "Sn 5p": 1, "the rest": 3}, "shares_within_0.3_eV_of_the_conduction_band_bottom_percent": {"S 3p": 22, "Sn 5s": 20, "Se 4p": 15, "Cu 3d": 10, "the rest": 33}, "shares_of_the_highest_filled_state_percent": {"Cu 3d": 43, "Se 4p": 31, "S 3p": 24, "Zn 3d": 1, "the rest": 1}, "shares_of_the_lowest_empty_state_percent": {"Sn 5s": 22, "S 3p": 14, "Se 4p": 14, "Cu 3d": 6, "the rest": 43}}, "structure": {"cell": {"a": 7.799, "b": 7.742, "c": 17.033, "beta": 103.3}, "sites": [["Cu", "4b", 0, 0.2345, 0], ["Cu", "4b", 0.1628, 0.2498, 0.3289], ["Cu", "4b", 0.3354, 0.2361, 0.6698], ["Zn", "2a", 0.1785, 0, 0.8422], ["Zn", "2a", 0.507, 0, 0.5133], ["Zn", "2a", 0.8412, 0, 0.1723], ["Sn", "2a", 0.0023, 0, 0.5086], ["Sn", "2a", 0.3323, 0, 0.1702], ["Sn", "2a", 0.6662, 0, 0.8401], ["Se", "2a", 0.2189, 0, 0.4168], ["Se", "2a", 0.5495, 0, 0.0791], ["Se", "2a", 0.695, 0, 0.4161], ["Se", "2a", 0.8852, 0, 0.7499], ["S", "2a", 0.0335, 0, 0.084], ["S", "2a", 0.3686, 0, 0.7529], ["S", "4b", 0.0493, 0.2551, 0.5973], ["S", "4b", 0.2141, 0.2437, 0.9275], ["S", "4b", 0.3772, 0.2565, 0.2578]], "relaxed_in": "r²SCAN", "starting_structure": "a calculated one from the Materials Project"}, "ground_state": {"method": "r²SCAN", "program": "our DFT code", "energy_above_hull_meV_per_atom": 18, "magnetic_order": "none"}, "notes_on_the_results": {"notes": ["Part of Sn 5p lies far down, among the s bands, which pull its lower mark down to −14.1 eV, and can pull its centre too, which comes out at −6.50 eV, so neither is given as a value."]}, "run_times": {"this_property": ["Our DFT code, r²SCAN single point with density of states (24 atoms, 6×6×6 k-mesh, 10×10×10 k-mesh for the density of states): 6.3 min on 16 vCPUs (AMD EPYC)."]}}